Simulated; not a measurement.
{"formula": "Sr6FeRu2O12", "space_group": "C2/m", "property": "Mössbauer parameters", "of": {"nucleus": "99Ru"}, "method": {"name": "r²SCAN", "program": "dft", "known_error": "In our tests its isomer shifts missed 11 measured ones by 0.06 mm/s on average, of a range of 1.9."}, "notes": ["The parameters are for atoms at rest. Velocities are for the γ ray of 89.4 keV. They are calculated without the U, on the structure and in the magnetic order that r²SCAN+U gave. The coupling is eQVzz, for the excited level's tabulated quadrupole moment Q of +231 mb (Stone, IAEA, INDC(NDS)-0833, 2021).", "The hyperfine field rests on the calculated magnetic order, leaves out its orbital and dipolar parts, which can be as large, and isn't given as a value. In our tests on two oxides, with parallel spins, it was 0.9 and 2.9 times the measured one.", "The isomer shift is against Ru metal, from the density at the nucleus by a straight line that is fitted to the measured shifts of 11 sites. Four of those are complex ions, which we calculated in salts of our own choice. We haven't compared this nucleus's calculated couplings with measured ones.", "The gradients are those of the magnetic state, whose order, uneven filling of the orbitals or slight distortion can give a site a gradient or an asymmetry that the structure's symmetry forbids.", "The gradient at Ru depends on how its open d shell is filled, which spin–orbit coupling, left out here, can change. In our tests on four salts of Fe with nearly degenerate d orbitals, the splittings were mostly 1.6 to 3 times too large.", "The remaining notes are on the crystal's structure and ground state.", "r²SCAN+U can choose the wrong magnetic order, or give one to a crystal that really has none."], "caution": "Some of these results are doubtful; see the notes after them.", "structure": {"cell": {"a": 16.671, "b": 5.555, "c": 6.84, "beta": 113.97}, "sites": [["Sr", "4i", 0.1157, 0, 0.7113], ["Sr", "4i", 0.2109, 0, 0.2867], ["Sr", "4i", 0.4521, 0, 0.7142], ["Fe", "2a", 0, 0, 0], ["Ru", "4i", 0.3337, 0, 0.0005], ["O", "4e", 0.25, 0.25, 0], ["O", "4i", 0.0546, 0, 0.3237], ["O", "4i", 0.2801, 0, 0.6816], ["O", "4i", 0.3857, 0, 0.3179], ["O", "8j", 0.0841, 0.254, -0.0003]], "relaxed_in": "r²SCAN+U (U = 2.5 eV on Fe)", "starting_structure": "a guess, made by putting other elements into another crystal's structure, and relaxing or resizing it with learned potentials"}, "values": {"sites": {"Ru": {"isomer_shift_mm_per_s": -0.1, "quadrupole_coupling_mm_per_s": 0.27, "Vzz_1e21_V_per_m2": 3.45, "asymmetry": 0.09, "Vzz_axis": "towards a neighbouring O", "contact_hyperfine_field_T": null}}}, "ground_state": {"method": "r²SCAN+U", "program": "dft", "energy_above_hull_meV_per_atom": 0, "magnetic_order": "ferromagnetic", "kind_of_order_is_decided_in_this_method": false}, "notes_on_the_results": {"notes": ["At Ru, a coarser mesh of k-points changes the quadrupole coupling by 0.02 mm/s.", "At Ru the calculation gives a contact hyperfine field of −36.5 T, counted as positive along the crystal's net spin moment.", "By Löwdin's projections, Ru's d orbitals hold 6.11 electrons, and dxy + dx²−y² − (dxz + dyz)/2 − dz² is +0.14, with z along the axis of Vzz. These counts move charge from anions to cations, so they compare only between sites with like neighbours, and to about 0.03 electron. A positive imbalance makes Vzz more positive, but uneven p orbitals, which aren't counted, often outweigh it.", "The remaining notes are on the crystal's structure and ground state.", "The magnetic order is undecided, since the lowest states are too close to rank with confidence.", "The electrons with a U may settle in several states, and this is the lowest that a search found in this cell.", "The crystal comes out as a metal with its U, which suits insulators: a U favours moments, and an order of charges or orbitals that would open a gap can be missed.", "The ground state leaves out spin–orbit coupling, which is strong on Ru, and can change or remove the moments, and with them the order and any gap."]}, "run_times": {"this_property": ["r²SCAN single point (21 atoms, 32 k-points, spin-polarised): 57 s on 4 vCPUs (AMD EPYC).", "r²SCAN single point, 2 runs (21 atoms, 320 k-points, spin-polarised): 88 to 95 s each on 16 vCPUs (AMD EPYC).", "r²SCAN single point with electric field gradients, 2 runs (21 atoms, spin-polarised): 85 s (320 k-points) and 2.6 min (768 k-points) on 16 vCPUs (AMD EPYC).", "Together these used 1.9 vCPU-hours."]}}